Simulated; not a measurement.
{"conductor": "CoSi (B20)", "space_group": "P2_13 (198)", "shape": "a free-standing wire along [111]", "atoms_in_the_bare_cut's_repeat": "Co10Si10", "nominal_diameter_nm_at_r²SCAN's_lattice": 0.59, "series": ["The wires of CoSi (B20) along [111]"], "about": "The ballistic conductance counts the channels that are open along the current, with the atoms at rest. It's the most that this perfect periodic structure could pass, with ideal contacts, and isn't a resistivity: a real line conducts far less once it's longer than a mean free path, and roughness can scatter its surface's states most.", "method": "Plane-wave PAW DFT in VASP, in r²SCAN, PBEsol and RPBE, at 450 eV, with the datasets Si and Co, about 11 Å of vacuum and no dipole correction. The structure is r²SCAN's, and in PBEsol and RPBE it's scaled evenly to that method's own bulk volume, without being relaxed again. The self-consistent run, which gives the work function, has a Gaussian smearing of 0.06 eV, and k-points that span 60 Å or more. In its fixed potential we took the bands and their slopes at 33 k-points in r²SCAN, on a mesh that is 3 times as fine near the Fermi level. Our own script then continued each level linearly across its cell of that mesh, found the chemical potential at 300 K, and averaged the number of open channels over the electrons' energies. The bulk's values are calculated likewise, along the same direction. The nominal diameter and cross-section are those of a cylinder that holds the conductor's atoms at the bulk's mean volume for an atom. The excess energy is at 0 K, over as much of the bulk crystal as its atoms make. 1 fΩ m² is 10⁻¹⁵ Ω m², and one quantum is 77.5 µS.", "structure_found_by": "Of the round cuts of about this diameter through the crystal, we took the one that breaks the fewest bonds for its girth and keeps near the formula, by a count of bonds and not by DFT. It keeps r²SCAN's bulk lattice along its axis, in the shortest repeat. PBEsol relaxed all its atoms, both as cut and from a shaken start with no symmetry. The shaken one ended no lower, to within 7 meV, so r²SCAN then relaxed the other. Longer repeats and other packings weren't searched, so it needn't be the lowest form, and a real wire might reconstruct or break up. r²SCAN's relaxation has 0.1 eV of smearing, and k-points that span 40 Å or more. With those it also tried a start with parallel moments and one with mixed signs. The cell is 1.357 eV lower with moments, so it was relaxed again with them, and the other methods start from those. Each method's final run also started from larger moments, whose state is taken, with no further relaxation, if it's over 3 meV lower. r²SCAN was also searched again with its final run's settings, from parallel and mixed moments, and the lowest settled state is taken if it's over 3 meV lower, in that method alone and with no further relaxation. Another magnetic order may be lower still.", "tests": "Our sums gave free electrons' exact conductance within 1% in one, two and three dimensions, but they can miscount at a node or a small gap, usually upwards, unless the mesh there is very fine. Several metals' bulk conductances are within about 1% of those that a second code, our DFT code, gave by another method, and CoSi's and CuAl2's within 3%. A finer mesh moved most tested bulks' by at most about 1%. In six wires, of Cu, Ru, Mo, NiAl, CoSi and NbAs, a cutoff of 600 eV, 5 Å more vacuum or denser k-points in the self-consistent run moved r²SCAN's conductance by at most 1.3%, its excess energy by 0.2% and its work function by 0.09 eV (2%). Two other settings matter more. ", "lab_check": "The conductance hasn't been checked against measurements. The work functions missed our check, on 24 clean faces of ten elements, in films of 1.5 nm or more, against Derry, Kern and Worth's recommended values (as arXiv:1902.07811 quotes them). On average r²SCAN's were 0.28 eV (5.9%) off, PBEsol's 0.20 eV (4.2%) and RPBE's 0.41 eV (8.7%), mostly too low, where our mark was 5%. Their changes between faces were 38 to 43% off, against a mark of 35%, though about 89% had the right sign.", "doubts": ["Some of these results are doubtful; see the notes after them."], "results": {"r²SCAN": {"ballistic_conductance_along": {"[111]": {"in_quanta_of_2e2_over_h": 1.12, "per_area_of_the_cross_section_per_fOhm_m2": 0.312, "the_bulk's_per_fOhm_m2": 0.0674, "over_the_bulk's": 4.63, "quanta_with_the_chemical_potential_shifted_by_eV": {"-0.2": 2.09, "-0.1": 0.977, "+0.1": 0.92, "+0.2": 0.448}, "percent_in_the_up_spin": 1, "conductivity_over_the_bulk's_if_all_states_had_one_lifetime": 7.89}}, "density_of_states_at_the_chemical_potential_per_eV_and_atom_of_the_conductor": 0.36, "the_bulk's_density_of_states": 0.141, "work_function_eV": 4.52, "excess_energy_eV_per_atom": 1.164, "excess_energy_per_nominal_surface_J_m2": 2.63, "moments_in_the_atoms'_spheres_muB": {"least": -0.04, "most": 1.45, "sum": 12.16}}, "PBEsol": {"lengths_scaled_by": 1.0007, "ballistic_conductance_along": {"[111]": {"in_quanta_of_2e2_over_h": 1.52, "per_area_of_the_cross_section_per_fOhm_m2": 0.424, "the_bulk's_per_fOhm_m2": 0.0779, "over_the_bulk's": 5.44, "quanta_with_the_chemical_potential_shifted_by_eV": {"-0.2": 2.13, "-0.1": 1.82, "+0.1": 1.72, "+0.2": 1.55}, "percent_in_the_up_spin": 6, "conductivity_over_the_bulk's_if_all_states_had_one_lifetime": 4.41}}, "density_of_states_at_the_chemical_potential_per_eV_and_atom_of_the_conductor": 1.25, "the_bulk's_density_of_states": 0.159, "work_function_eV": 4.54, "excess_energy_eV_per_atom": 1.315, "excess_energy_per_nominal_surface_J_m2": 2.97, "moments_in_the_atoms'_spheres_muB": {"least": -0.02, "most": 1.22, "sum": 6.16}}, "RPBE": {"lengths_scaled_by": 1.0161, "ballistic_conductance_along": {"[111]": {"in_quanta_of_2e2_over_h": 2.63, "per_area_of_the_cross_section_per_fOhm_m2": 0.713, "the_bulk's_per_fOhm_m2": 0.0771, "over_the_bulk's": 9.25, "quanta_with_the_chemical_potential_shifted_by_eV": {"-0.2": 1.75, "-0.1": 2.27, "+0.1": 1.79, "+0.2": 0.888}, "percent_in_the_up_spin": 53, "conductivity_over_the_bulk's_if_all_states_had_one_lifetime": 9.81}}, "density_of_states_at_the_chemical_potential_per_eV_and_atom_of_the_conductor": 1.12, "the_bulk's_density_of_states": 0.172, "work_function_eV": 4.32, "excess_energy_eV_per_atom": 1.05, "excess_energy_per_nominal_surface_J_m2": 2.3, "moments_in_the_atoms'_spheres_muB": {"least": -0.02, "most": 1.27, "sum": 8.9}}, "PBEsol+SOC": {"no_result": "It's magnetic in PBEsol, and we added spin–orbit coupling only where there are no moments."}}, "agreement_on_the_conductance_per_area": {"[111]": {"range_across_methods_as_percent_of_their_mean": 83, "it_is": "above the bulk's in every method"}}, "inside_the_wire": {"about": "In r²SCAN. The shares of the conductance along [111] weigh each state by its projections on the atoms' spheres, which favour d orbitals.", "a_bond_joins_atoms_of_the_ideal_cut_within_A": 2.75, "percent_of_the_bulk's_bonds_lost": 39, "mean_change_in_a_bond's_length_percent": -0.7, "widest_distance_across_between_nuclei_A": 4.5, "percent_of_atoms_that_lost_a_bond": 90, "percent_of_the_conductance_on_those": 95}, "structure_in_r²SCAN": {"repeat_A": [[7.5921, 0.0, 0.0]], "currents'_directions": {"[111]": [1.0, 0.0, 0.0]}, "atoms_A": [["Co", 0.969, 4.023, 6.972], ["Si", 6.185, 4.027, 6.97], ["Co", 4.555, 5.455, 7.8], ["Co", 4.556, 4.017, 5.319], ["Co", 4.558, 2.594, 7.799], ["Si", 3.068, 4.027, 8.723], ["Si", 3.074, 5.541, 6.093], ["Si", 3.067, 2.506, 6.099], ["Si", 0.592, 4.033, 9.205], ["Si", 0.59, 5.953, 5.848], ["Si", 0.592, 2.085, 5.863], ["Co", 7.074, 5.762, 7.965], ["Co", 7.073, 2.298, 7.977], ["Co", 7.074, 4.019, 4.971], ["Co", 1.94, 4.023, 4.874], ["Co", 1.942, 2.206, 8.027], ["Co", 1.94, 5.844, 8.014], ["Si", 5.746, 4.033, 9.336], ["Si", 5.743, 6.074, 5.785], ["Si", 5.747, 1.979, 5.789]], "their_moments_muB": [1.19, -0.01, 1.11, 1.11, 1.12, -0.04, -0.04, -0.04, -0.03, -0.02, -0.03, 1.12, 1.13, 1.12, 1.45, 1.45, 1.45, -0.01, -0.02, -0.01]}, "notes_on_the_results": {"doubts": ["A start with moments didn't settle or gave no result, so a lower magnetic state may be missed.", "It has moments in r²SCAN, unlike the bulk in these runs. r²SCAN tends to overestimate a metal's moments, so they may be too large or spurious.", "In r²SCAN a start from larger moments didn't settle or gave no result."]}, "run_times": ["r²SCAN relaxation of a bulk crystal, in VASP, 2 runs (8 atoms): 38 to 70 s each on 16 vCPUs (AMD EPYC).", "r²SCAN bands of a bulk crystal, in VASP (8 atoms): 986 s on 32 vCPUs (Intel Xeon).", "PBEsol relaxation of a bulk crystal, in VASP, 2 runs (8 atoms): 15 to 37 s each on 16 vCPUs (AMD EPYC).", "PBEsol bands of a bulk crystal, in VASP (8 atoms): 560 s on 32 vCPUs (AMD EPYC).", "RPBE relaxation of a bulk crystal, in VASP, 2 runs (8 atoms): 25 to 71 s each on 16 vCPUs (AMD EPYC).", "RPBE bands of a bulk crystal, in VASP (8 atoms): 476 s on 32 vCPUs (Intel Xeon).", "PBEsol bands with spin–orbit coupling of a bulk crystal, in VASP (8 atoms): 2,521 s on 32 vCPUs (AMD EPYC).", "PBEsol relaxation of a wire, in VASP, which ended unfinished, 2 runs (20 atoms): 503 to 521 s each on 32 vCPUs (AMD EPYC).", "PBEsol relaxation of a wire, in VASP, 2 runs (20 atoms): 116 to 219 s each on 32 vCPUs (AMD EPYC).", "r²SCAN relaxation of a wire, in VASP, 2 runs (20 atoms): 251 to 3,155 s each on 32 vCPUs (AMD EPYC).", "r²SCAN single point of a wire, in VASP, 6 runs (20 atoms): 227 to 3,381 s each on 32 vCPUs (AMD EPYC, Intel Xeon).", "r²SCAN relaxation of a wire, in VASP, which ended unfinished (20 atoms): 515 s on 32 vCPUs (Intel Xeon).", "r²SCAN bands of a wire, in VASP (20 atoms): 1,901 s on 32 vCPUs (AMD EPYC).", "r²SCAN single point of a bulk crystal, in VASP (8 atoms): 146 s on 16 vCPUs (AMD EPYC).", "PBEsol bands of a wire, in VASP (20 atoms): 867 s on 32 vCPUs (AMD EPYC).", "PBEsol single point of a wire, in VASP (20 atoms): 209 s on 32 vCPUs (AMD EPYC).", "PBEsol single point of a bulk crystal, in VASP (8 atoms): 75 s on 16 vCPUs (AMD EPYC).", "RPBE bands of a wire, in VASP (20 atoms): 1,164 s on 32 vCPUs (AMD EPYC).", "RPBE single point of a wire, in VASP (20 atoms): 205 s on 32 vCPUs (AMD EPYC).", "RPBE single point of a bulk crystal, in VASP (8 atoms): 88 s on 16 vCPUs (AMD EPYC)."]}